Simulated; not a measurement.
{"formula": "Pt2CrS6", "space_group": "C2/m", "property": "plasma frequency and Fermi velocity", "method": {"name": "r²SCAN+rVV10", "program": "The DFT code and BoltzTraP2 26.3.1", "known_error": "In our tests on 28 metals, its plasma frequencies missed the measured ones by 13% in the median and were mostly too high, most of all in the magnets Fe and FeSn, at 1.7 and 2.6 times the measured."}, "notes": ["BoltzTraP2 interpolated the bands from 1009 irreducible k-points. The sums over the Fermi surface are at 300 K, without spin–orbit coupling. The plasma frequency is Drude's, unscreened. All electrons are taken to have one mean free path λ, which isn't calculated. Correlations that make electrons heavier are left out.", "These are the figures of the magnetic order that is given, and can change much with that order.", "The remaining notes are on the crystal's structure and ground state.", "Without a U, r²SCAN+rVV10 can turn an insulating sulfide or selenide with moments into a metal, as r²SCAN did GaV₄S₈ in our tests, though most such metals had no gap in HSE06 either.", "r²SCAN+rVV10 can give a metal moments that are too large, or that the real one lacks, and can choose the wrong order."], "caution": "The crystal's structure or ground state is in some doubt; see the notes after the results.", "values": {"plasma_frequency_eV": 1.86, "rms_fermi_velocity_1e5_m_per_s": 2.68, "resistivity_times_mean_free_path_1e-16_ohm_m2": 40.0, "lowest_plasma_frequency_eV": 1.3, "highest_plasma_frequency_eV": 2.34, "resistivity_times_mean_free_path_along_best_axis_1e-16_ohm_m2": 25.6, "resistivity_times_mean_free_path_along_worst_axis_1e-16_ohm_m2": 77.4, "spin_polarisation_of_current_percent": 37}, "structure": {"cell": {"a": 10.895, "b": 3.519, "c": 9.815, "beta": 115.24}, "sites": [["Pt", "4i", 0.3364, 0, 0.6703], ["Cr", "2a", 0, 0, 0], ["S", "4i", 0.0006, 0, 0.2435], ["S", "4i", 0.3259, 0, 0.4222], ["S", "4i", 0.3371, 0, 0.9127]], "relaxed_in": "r²SCAN+rVV10", "starting_structure": "a calculated one from the Alexandria database"}, "ground_state": {"method": "r²SCAN+rVV10", "program": "dft", "energy_above_hull_meV_per_atom": 76, "magnetic_order": "ferromagnetic", "kind_of_order_is_decided_in_this_method": false}, "notes_on_the_results": {"notes": ["The plasma frequency is 2.34 eV along b, 1.79 at 8° from the normal to the ab plane and 1.30 at 8° from a, with a root mean square of 1.86.", "The resistivity times λ is 25.6 × 10⁻¹⁶ Ω m² along b, 43.4 at 10° from the normal to the ab plane and 77.4 at 10° from a, with a harmonic mean of 40.0.", "The mean plasma frequency is 1.54 eV for the majority spin and 1.04 eV for the minority spin, which add in squares. In these sums the two spins have 0.24 and 0.11 states per eV and atom, with root-mean-square velocities of 2.69 and 2.67 × 10⁵ m/s. With one relaxation time, the current's spin polarisation is 37%, in favour of the majority spin.", "The remaining notes are on the crystal's structure and ground state.", "The magnetic order is undecided, since the lowest states are too close to rank with confidence."]}, "run_times": {"this_property": ["r²SCAN+rVV10 single point with band energies, 6 runs (9 atoms, 784 k-points, spin-polarised): from 28 s (bands at 132 k-points) to 36 s (bands at 320 k-points) on 16 vCPUs (AMD EPYC), summing to 3.1 min.", "BoltzTraP2, band interpolation and Boltzmann transport, 3 runs (9 atoms, 8 bands): from 3 s (132 irreducible k-points) to 6 s (1,009 irreducible k-points) on 4 vCPUs (AMD EPYC), summing to 13 s.", "Together these used 50 vCPU-minutes."]}}